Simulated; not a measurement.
{"formula": "HgCl", "space_group": "I4/mmm", "property": "the optical frequencies, with the atoms that move in each", "method": {"name": "lattice dynamics at Γ, starting from the crystal as relaxed in revPBE", "program": "our DFT code", "run_in": "revPBE", "as_run": ["Our DFT code calculated the vibrations at Γ by perturbation theory in revPBE, for the relaxed crystal."], "in_general": "The harmonic frequencies at the zone centre of the primitive cell are calculated in the ground state's own method and magnetic order, for a metal or an insulator. They leave out the longitudinal shift, anharmonicity and the rest of the zone, so they can't show that a crystal is stable. Against 15 or more crystals' measurements, r²SCAN's and HSE06's highest frequency was typically 2 or 3% off, more if soft. Our DFT code gives the force constants, or VASP the forces on displaced atoms, from which our own scripts take them. The scripts impose the crystal's symmetry and the acoustic sum rule, and find the modes."}, "notes": ["Our DFT code calculated the vibrations at Γ by perturbation theory in revPBE, for the relaxed crystal."], "caution": "Some of these results are doubtful; see the notes after them.", "values": {"lowest_optical_vibration_at_Γ_in_cm⁻¹": 25, "highest_vibration_at_Γ_without_the_longitudinal_shift_in_cm⁻¹": 297}, "structure": {"cell": {"a": 5.548, "c": 11.249}, "sites": [["Hg", "4e", 0, 0, 0.1157], ["Cl", "4e", 0, 0, 0.3277]], "relaxed_in": "revPBE", "starting_structure": "a measured one from the Crystallography Open Database"}, "notes_on_the_results": {"notes": ["Optical vibrations at Γ in cm⁻¹, each with the element that has the largest share of its kinetic energy: 25 (×2, 66% Hg), 39 (×2, 85% Cl), 92 (×2, 66% Cl), 144 (74% Hg), 269 (85% Cl), 297 (74% Cl). In a polar crystal these are the transverse frequencies.", "Each element's frequency in cm⁻¹, if one of its atoms moved in every primitive cell, all in step, with the other atoms held, as a root mean square over sites and directions: Hg 97 and Cl 156. The root mean square of all the frequencies at Γ, with the three acoustic ones as zero, is 130 cm⁻¹."], "on_the_method": {"caveats": ["Its layers, chains or molecules are all but unbound in this functional, so its volume probably depends on where the relaxation stopped."]}}, "run_times": {"this_calculation": ["Our DFT code, revPBE DFPT Γ-point phonons with their ground state (4 atoms, 75 k-points): 37 s on 4 vCPUs (Intel Xeon)."]}}